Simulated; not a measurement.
{"step": "Al(N(CH3)3)* → Al* + N(CH3)3*", "face": "Al₃Sc(111)", "about": "Part of a network of reactions for the thermal atomic layer deposition of Al3Sc on itself. The slab was cut from the crystal at rev-vdW-DF2's lattice (a = 4.094 Å), and is 7.3 Å thick, with its lowest 50% of atoms held and Al and Sc outermost. In rev-vdW-DF2 it had the lowest surface energy of 9 endings of 5 low-index faces that aren't polar, each in its smallest cell, at chemical potentials midway between those of the film's equilibria with its two neighbouring solids. In rev-vdW-DF2's tests of this slab with Cl, CO and an adatom, a finer k-mesh than the energies' moved an energy of adsorption by up to 0.03 eV (2.3%), a wider cell (where the site was the same) by 0.04 eV (2.8%), and more held layers by 0.11 eV (7.6%), where the percentages are of those energies' mean size.", "method": "Plane-wave PAW DFT in our DFT code. rev-vdW-DF2 made the structures and vibrations, from starts that learned potentials proposed, and r²SCAN+rVV10, optB88-vdW and RPBE are single points on those structures. optB88-vdW is close kin to rev-vdW-DF2, so their agreement shows little, and RPBE has no dispersion, so it binds large fragments too weakly. A star marks what is adsorbed. Each fragment is alone in its cell on a clean face, where a film that grows is crowded and rough. Energies are electronic, with no zero-point energy unless they say so. The slab is Al48Sc16, with its lowest 32 atoms held, in a cell of 1.16 nm² by 25 Å, with a dipole correction. Its k-mesh is 2×2 shifted for structures and 3×3 shifted for energies, which are extrapolated from a Gaussian smearing of 0.2 eV. Each energy had a search for lower electronic states. rev-vdW-DF2's also tested for a magnet, and the other methods have spin only where it found one. Wavenumbers are with the slab held still, so by the reduced mass the stretch of a bond to one of its atoms is too low, by up to about half where that atom is much the lighter. Reactants and products are each at their lowest found, and apart, from runs that aren't among those timed here. Atoms count as bonded within 1.22 times the sum of their covalent radii plus 0.1 Å, and hollows of different stacking aren't told apart.", "search": "The learned potential PET-MAD began 18 scans and 40 guesses with the bonds half made, and refined the lowest, which it also tried at 24 other places. Another learned potential climbed from 32 copies of the lowest tops. DFT tried 2 of the lowest paths, and a lower one may exist. Moves between sites and conformers are taken to be faster than the step. One calculator jumped between all these structures, which is the likely cause of any warning on its trajectory's energy.", "known_errors": ["Against 15 barriers of small molecules on Ru, Rh, Ir and NiAl, derived from measurements (three are those of functionals that match molecular beams, one of them RPBE), the mean absolute error was 0.41 eV (46% of the mean size) in rev-vdW-DF2, 0.50 (55%) in r²SCAN+rVV10, 0.35 (39%) in optB88-vdW and 0.16 (18%) in RPBE. On average rev-vdW-DF2 put the 7 from the gas 0.56 eV (77%) too low, the 5 splittings on the surface 0.29 eV (31%) too low and the 3 recombinations 0.28 eV (22%) too high. In rev-vdW-DF2, 29 differences between them of over 0.2 eV (0.87 on average) were 58% off, and 86% had the right sign. So rev-vdW-DF2 missed our pass mark (0.2 eV and 25%, with differences under 50% off and 85% right in sign). RPBE met it. Trends between faces are barely tested. No measured case had a halogen, a precursor or a large ligand, or was on Mo or a silicide.", "In all 26 whole reactions that were checked against tabulated enthalpies (of metal halides, carbonyls and RuO₄), all four methods put the way from the gaseous precursor to the film too far uphill, by a mean 1.6 to 1.9 eV a molecule (47% to 57% of the mean size). Their spread doesn't show this error, and how it's shared among the steps is unknown.", "A random 162 steps were searched again on PET-MAD alone, about three times as hard and from another seed. In rev-vdW-DF2 its top was over 0.1 eV lower (about 14% of a typical barrier) in 24, and that much higher in 11. Only 10 of the lower ones were converged saddles that lead to the products, and those were at most 0.5 eV lower.", "As a test of the program alone, VASP made r²SCAN+rVV10 single points on the same structures for 1099 steps of smaller fragments without spin. Its barriers differed from our DFT code's by a mean 0.004 eV (0.6% of their mean size), and by at most 0.03."], "outcome": "The top is a saddle that was converged on DFT's forces, with a negative curvature along its mode. DFT relaxations from its two sides gave the structures before and after it. Those could stop at 0.05 eV/Å, so either may be a shelf and no true minimum.", "top_above_the_reactants_eV": {"rev-vdW-DF2": 0.62, "r²SCAN+rVV10": 0.83, "optB88-vdW": 0.6, "RPBE": 0.52, "range": "0.31 eV, 48% of their mean size (0.23 eV without RPBE)"}, "reaction_energy_eV": {"rev-vdW-DF2": 0.03, "r²SCAN+rVV10": 0.16, "optB88-vdW": 0.01, "RPBE": 0.2, "range": "0.19 eV, of values near zero (0.15 eV without RPBE)", "signs": "too near zero to tell"}, "rates": {"about": "By transition-state theory, at kT/h over the highest in free energy of the top and the two sides, with no tunnelling, diffusion or count of equivalent paths. Where two fragments meet, a constant is per site, and is to be multiplied by both coverages. The adsorbate's atoms vibrate harmonically on a rigid slab, with imaginary modes and those under 50 cm⁻¹ raised to that, which understates the entropy of what is loosely bound.", "°C": [200, 300, 400], "forward": {"rev-vdW-DF2_zero_point_change_to_the_top_eV": -0.07, "rev-vdW-DF2_prefactor_over_the_top_at_300_°C_per_s": "2.1e+13", "log10_rate_constant_per_s": {"rev-vdW-DF2": [7.4, 8.5, 9.2], "r²SCAN+rVV10": [5.1, 6.6, 7.7], "optB88-vdW": [7.6, 8.6, 9.4], "RPBE": [8.5, 9.4, 10.0], "range": [3.4, 2.8, 2.3], "range_without_RPBE": [2.5, 2.0, 1.7]}}, "backward": {"rev-vdW-DF2_zero_point_change_to_the_top_eV": -0.04, "rev-vdW-DF2_prefactor_over_the_top_at_300_°C_per_s": "2.4e+13", "log10_rate_constant_per_s": {"rev-vdW-DF2": [7.5, 8.5, 9.3], "r²SCAN+rVV10": [6.7, 7.9, 8.7], "optB88-vdW": [7.5, 8.6, 9.3], "RPBE": [10.5, 11.0, 11.4], "range": [3.8, 3.1, 2.7], "range_without_RPBE": [0.8, 0.7, 0.6]}}}, "in_rev-vdW-DF2": {"apart": {"Al(N(CH3)3)*": "Al to 3 Al", "Al*": "Al to 3 Al", "N(CH3)3*": "N to 1 Sc"}, "along_the_path": {"before": {"eV_against_the_top_on_the_structures_mesh": -0.6, "parting_Al1–N6_Å": 2.08, "bonded": "Al to 3 Al"}, "top": {"eV_against_the_top_on_the_structures_mesh": 0.0, "parting_Al1–N6_Å": 3.21, "bonded": "Al to 3 Al"}, "after": {"eV_against_the_top_on_the_structures_mesh": -0.5, "parting_Al1–N6_Å": 4.04, "bonded": "Al to 3 Al; N to 1 Sc"}}, "at_the_top": {"bonds_to_the_slab_Å": {"Al1–Al(s)": [2.58, 2.59, 2.63]}, "own_bonds_Å": {"C2–N6": 1.46, "N6–C7": 1.46, "N6–C11": 1.46}, "bader_charge_e": 0.06, "bader_charges_e": {"Al1": 0.12, "C2": 0.31, "N6": -0.98, "C7": 0.33, "C11": 0.33}, "work_function_eV": {"clean": 4.43, "with_it": 3.9}, "largest_move_of_a_slab_atom_Å": 0.27, "wavenumbers_cm-1": "76i 23 48 63 71 95 159 192 223 258 275 285 380 410 417 813 1019 1022 1031 1080 1081 1168 1249 1252 1386 1389 1419 1423 1425 1429 1443 1452 1454 2819 2830 2840 2941 2958 2962 2993 3004 3005", "structure_Å": "Al1 0.00 0.00 1.63; C2 -3.58 -1.74 3.46; H3 -4.00 -2.04 4.44; H4 -4.17 -0.89 3.07; H5 -3.70 -2.59 2.77; N6 -2.17 -1.37 3.56; C7 -2.02 -0.23 4.47; H8 -2.38 -0.48 5.49; H9 -0.96 0.05 4.53; H10 -2.59 0.63 4.09; C11 -1.37 -2.50 3.99; H12 -0.30 -2.22 4.02; H13 -1.66 -2.86 5.00; H14 -1.48 -3.33 3.27; Al(s) 0.07 -1.86 -0.15; Al(s) -1.59 1.05 -0.13; Al(s) 1.70 1.03 -0.10"}}, "run_times": ["a search for a fragment's poses with the learned potential PET-MAD (78 atoms): 579 s on 16 vCPUs (AMD EPYC).", "a search for a step's saddles with the learned potential PET-MAD (78 atoms): 1,532 s on 16 vCPUs (AMD EPYC).", "rev-vdW-DF2 search for a saddle and its ends in our DFT code, with the learned potential PET-MAD choosing the steps, 2 runs (78 atoms): 393 to 490 s each on 16 vCPUs (AMD EPYC).", "rev-vdW-DF2 relaxation of a slab in our DFT code (64 atoms): 17 s on 16 vCPUs (AMD EPYC).", "rev-vdW-DF2 single point on a slab in our DFT code, with a search for lower electronic states, 3 runs (64 to 78 atoms): 14 to 278 s each on 16 vCPUs (AMD EPYC).", "r²SCAN+rVV10 single point on a slab in our DFT code, with a search for lower electronic states, 2 runs (64 to 78 atoms): 59 to 106 s each on 16 vCPUs (AMD EPYC).", "optB88-vdW single point on a slab in our DFT code, with a search for lower electronic states, 2 runs (64 to 78 atoms): 23 to 41 s each on 16 vCPUs (AMD EPYC).", "RPBE single point on a slab in our DFT code, with a search for lower electronic states, 2 runs (64 to 78 atoms): 12 to 35 s each on 16 vCPUs (AMD EPYC).", "searches for saddles and their ends with a learned potential, and not DFT (78 atoms): 17 s on one shared H100.", "rev-vdW-DF2 force constants of an adsorbate by finite differences in our DFT code, 3 runs (78 atoms): 251 to 438 s each on 16 vCPUs (AMD EPYC)."]}